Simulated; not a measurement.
{"formula": "Sr2AuGa4Al3", "space_group": "P-4m2", "property": "electric field gradients and quadrupole couplings", "method": {"name": "r²SCAN", "program": "dft", "known_error": "These runs use's own PAW data, which differ from the ground state's."}, "notes": ["The gradients are for atoms at rest. Vzz is the tensor's principal value of largest size. A coupling is the size of eQVzz/h, for the isotope's tabulated quadrupole moment Q (Stone, IAEA, INDC(NDS)-0833, 2021). A site's number counts its element's sites in the structure's order.", "Spin–orbit coupling is left out, which can move the gradients at and beside Au. In our tests it moved some heavy elements' by next to nothing, and Bi's in Bi₂Se₃ by over half."], "caution": "Some of these results are doubtful; see the notes after them.", "structure": {"cell": {"a": 4.391, "c": 10.971}, "sites": [["Sr", "2g", 0, 0.5, 0.25], ["Au", "1a", 0, 0, 0], ["Ga", "1c", 0.5, 0.5, 0.5], ["Ga", "1d", 0, 0, 0.5], ["Ga", "2g", 0, 0.5, 0.8653], ["Al", "1b", 0.5, 0.5, 0], ["Al", "2g", 0, 0.5, 0.6314]], "relaxed_in": "r²SCAN", "starting_structure": "a calculated one from the Alexandria database"}, "values": {"sites": {"Sr": {"Vzz_1e21_V_per_m2": 1.31, "asymmetry": 0.73, "isotope": "87Sr", "quadrupole_coupling_size_MHz": 9.67, "highest_NQR_line_MHz": 1.54}, "Au": {"Vzz_1e21_V_per_m2": -8.18, "asymmetry": 0.0, "Vzz_axis": "along c", "isotope": "197Au", "quadrupole_coupling_size_MHz": 108, "highest_NQR_line_MHz": 54.1}, "Ga1": {"Vzz_1e21_V_per_m2": -7.25, "asymmetry": 0.0, "isotope": "69Ga", "quadrupole_coupling_size_MHz": 30.0, "highest_NQR_line_MHz": 15.0}, "Ga2": {"Vzz_1e21_V_per_m2": -7.09, "asymmetry": 0.0, "isotope": "69Ga", "quadrupole_coupling_size_MHz": 29.3, "highest_NQR_line_MHz": 14.6}, "Ga3": {"Vzz_1e21_V_per_m2": 2.04, "asymmetry": 0.94, "isotope": "69Ga", "quadrupole_coupling_size_MHz": 8.43, "highest_NQR_line_MHz": 4.8}, "Al1": {"Vzz_1e21_V_per_m2": -1.97, "asymmetry": 0.0, "isotope": "27Al", "quadrupole_coupling_size_MHz": 6.98, "highest_NQR_line_MHz": 2.09}, "Al2": {"Vzz_1e21_V_per_m2": -0.92, "asymmetry": 0.13, "isotope": "27Al", "quadrupole_coupling_size_MHz": 3.24, "highest_NQR_line_MHz": 0.97}}}, "ground_state": {"method": "r²SCAN", "program": "dft", "energy_above_hull_meV_per_atom": 67, "magnetic_order": "none"}, "notes_on_the_results": {"notes": ["By Löwdin's projections in the DFT code, Au's d orbitals hold 9.58 electrons, and dxy + dx²−y² − (dxz + dyz)/2 − dz² is +0.01, with z along the axis of Vzz. These counts move charge from anions to cations, so they compare only between sites with like neighbours, and to about 0.03 electron. A positive imbalance makes Vzz more positive, but uneven p orbitals, which aren't counted, often outweigh it.", "The gradient at Au is less sure than the known error says. Those of linear gold(I) were 11 to 38% too small, and those of square-planar gold(III) up to 1.9 mm/s off, most of all where the measured one is near zero.", "At Sr, Ga1, Ga2, Ga3, Al1 and Al2, a coarser mesh of k-points may change the gradient by up to a quarter, or by 0.04 × 10²¹ V/m² where it is small.", "Where the asymmetry is near 1, Vzz's sign and axis say little."]}, "run_times": {"this_property": ["r²SCAN single point with electric field gradients (10 atoms, 1,960 k-points): 65 s on 4 vCPUs (Intel Xeon).", "r²SCAN single point with electric field gradients on a coarser k-mesh as a check (10 atoms, 800 k-points): 26 s on 4 vCPUs (Intel Xeon).", "r²SCAN single point (10 atoms, 384 k-points): 37 s on 4 vCPUs (AMD EPYC).", "Together these used 8.5 vCPU-minutes."]}}